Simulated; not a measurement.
{"material": "amorphous Mg₀.₆La₀.₄O₁.₂ on monolayer MoS₂", "family": "amorphous insulators on monolayer channels", "design": {"channel": "MoS2", "host": "Mg", "guest": "La", "share": 0.4, "nitrogen": 0}, "what": "band alignment of amorphous Mg₀.₆La₀.₄O₁.₂ and monolayer MoS₂, as the mean of 16 stacks", "method": "A stack is periodic, with one perfect trigonal prismatic sheet of 12 formula units between the two faces of a film of the insulator. The film was melted and quenched alone by the learned potential PET-MAD, with every mass set to 25 u, and four hydrogens on each face, which extra anions balance (two H₂O in an oxide). Restraints kept it within 21 Å, the anions apart, and each hydrogen on an anion near its face. That potential, with D3's dispersion, laid the sheet on the film and set the stack's height. Then r²SCAN+rVV10 relaxed its atoms for up to about eight steps at Γ, and r²SCAN at one other k-point lined up the sheet and the film's middle by the potentials at their atoms. The insulator's edges are medians over 6 cells of the glass alone, which PET-MAD quenched and r²SCAN relaxed. They are from PBE0 with 1/ε∞ of exact exchange, in one snapshot of PET-MAD's zero-point and 300 K vibrations. The sheet is cut from the 2H crystal, as r²SCAN+rVV10 relaxes that. Its edges are the free sheet's in HSE06, each moved as spin–orbit coupling moves r²SCAN's. The code is our DFT code, but for the crystal, the spin–orbit shifts and the glass's ε∞, which are VASP's. The optical permittivity is from r²SCAN in VASP.", "check_against_measurements": {"summary": "This method failed its check, against 20 barriers for holes by photoemission on MoS₂ and WS₂ of one or more layers. A change of insulator was 1.31 eV off (root mean square), where 0.5 was allowed and predicting no change gives 1.28. The values were 1.0 eV off, and the worst, one each of TiO₂ and ZnO, 2.5 eV. Three changes of channel on silica were 0.95 eV off, against 0.57. Six conduction edges by internal photoemission were from 0.4 eV too low to 1.4 eV too high. These figures are from before hydrogen was tethered to the anions in the melt. The channel's gap, which the barrier for electrons subtracts, is unchecked, as are the density, the permittivity and the bonds.", "properties": {}}, "caveats": ["The barriers rest on the dipoles of the film's faces, which the potential and the assumed amount of hydrogen set, and the standard errors leave that out. The potential feels no long-range field, and nothing keeps a film unpolarised. So a stack's barriers are for the film's middle, between faces whose own can differ by 2 eV. An insulator that is grown on a sheet may meet it quite differently, and its screening of the sheet's gap isn't included.", "A stack has a gap if r²SCAN gives it over 0.3 eV at its one k-point. The others are averaged in, and the mean is unsound if they are the majority.", "By our own rule, a cell is partly crystallised if its cations' strongest Bragg peak is over half a perfect crystal's. Glassy ones have 0.15 to 0.4 of it, and some lie between.", "The hybrid's gaps of these glasses can miss those of real films by about 2 eV either way. Silica's is 9.9 eV against a measured 8.9 (Afanas'ev and Stesmans, 2000).", "The quick quench leaves defects in some films, such as molecules of water, or silicon with under four anions."], "percent_of_stacks_with_a_gap": 87.5, "channel_gap_ev": 2.088, "values": {"electron_barrier_ev": 3.399, "hole_barrier_ev": -0.094, "insulator_gap_ev": 5.393, "density_g_cm3": 4.62, "optical_permittivity": 3.54}, "standard_errors_of_sampling": {"electron_barrier_ev": 0.1, "hole_barrier_ev": 0.113, "insulator_gap_ev": 0.059, "density_g_cm3": 0.038, "optical_permittivity": 0.022}, "standard_deviation_between_stacks_ev": 0.375, "with_the_glass_edges_from": {"r2scan": {"electron_barrier_ev": 2.783, "hole_barrier_ev": -1.268}, "hse06": {"electron_barrier_ev": 3.001, "hole_barrier_ev": -0.542}, "dielectric_dependent_pbe0_at_rest": {"electron_barrier_ev": 3.426, "hole_barrier_ev": 0.052}}, "partly_crystallised_but_counted_with_the_rest": {"stacks": "0 of 16", "cells_of_the_glass": "0 of 6"}, "estimate_for_four_sheets": {"how": "No such stack was calculated. Four free sheets' edges are placed by the potentials at their outermost sheet's atoms, in the monolayer's line-up. They are from a 6×6 k-mesh, which can widen the gap by about 0.1 eV.", "electron_barrier_ev": 3.407, "hole_barrier_ev": 0.446, "channel_gap_ev": 1.541}, "definitions": "The barrier for holes is the channel's valence edge less the insulator's, and that for electrons is the insulator's conduction edge less the channel's. By our own rule, the glass's valence edge passes over one filled level for every 20 anions, which in oxides usually puts it 0.2 to 0.7 eV under the highest, and with nitrogen can put it further. Its conduction edge passes over up to as many empty levels that are spread over fewer than ten atoms.", "run_times": ["r²SCAN and HSE06 on the channel in our DFT code, 2 runs (3 to 12 atoms): 8 to 30 s each on 16 vCPUs (AMD EPYC, Intel Xeon).", "melt, quench and vibrations of the glass with PET-MAD, 6 runs (110 atoms): 2,169 to 2,348 s each on 4 vCPUs (AMD EPYC).", "r²SCAN relaxation of the glass in our DFT code, 6 runs (110 atoms): 108 to 551 s each on 16 vCPUs (AMD EPYC).", "levels of the glass in our DFT code, once with HSE06 and twice with dielectric-dependent PBE0, 6 runs (110 atoms): 311 to 497 s each on 16 vCPUs (AMD EPYC).", "melt and quench of the film with PET-MAD, 16 runs (133 atoms): 768 to 2,721 s each on 4 vCPUs (AMD EPYC, Intel Xeon).", "relaxation of the sheet on the film with PET-MAD and D3, 16 runs (169 atoms): 259 to 857 s each on 4 vCPUs (AMD EPYC, Intel Xeon).", "r²SCAN+rVV10 relaxation of the stack in our DFT code, 16 runs (169 atoms): 80 to 221 s each on 16 vCPUs (AMD EPYC, Intel Xeon)."]}